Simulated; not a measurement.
{"formula": "HoTeI", "space_group": "Pmmn", "property": "electric field gradients and quadrupole couplings", "method": {"name": "r²SCAN+rVV10", "program": "our DFT code", "known_error": "In our tests on 74 crystals, 83 quadrupole couplings of various elements lay typically 10% from the measured ones, and within 25% four times in five, though small ones can be far off."}, "notes": ["The gradients are for atoms at rest. Vzz is the tensor's principal value of largest size. A coupling is the size of eQVzz/h, for the isotope's tabulated quadrupole moment Q (Stone, IAEA, INDC(NDS)-0833, 2021).", "Spin–orbit coupling is left out, which can move the gradients at and beside Te and I. In our tests it moved some heavy elements' by next to nothing, and Bi's in Bi₂Se₃ by over half.", "Any hyperfine field from the 4f moments of Ho is left out.", "The remaining notes are on the crystal's structure and ground state.", "Ho is calculated as trivalent, with its 4f electrons held in the core, so their moment and levels are left out. Its PAW file is pslibrary's, regenerated with an added f projector that was set by agreement with VASP.", "The gap in r²SCAN+rVV10 is typically 20 to 30% too narrow, by our tests.", "With spin–orbit coupling a gap in r²SCAN+rVV10 is usually too narrow, so it needn't be nearer the real one than the gap without.", "The ground state's values with spin–orbit coupling are our DFT code's without it, plus the changes that VASP finds in r²SCAN, since our DFT code can't add it with our PAW files that hold 4f electrons in the core."], "caution": "The crystal's structure or ground state is in some doubt; see the notes after the results.", "values": {"sites": {"Ho": {"Vzz_1e21_V_per_m2": null}, "Te": {"Vzz_1e21_V_per_m2": 4.25, "asymmetry": 0.03}, "I": {"Vzz_1e21_V_per_m2": -15.3, "asymmetry": 0.22, "Vzz_axis": "along b", "isotope": "127I", "quadrupole_coupling_size_MHz": 255, "highest_NQR_line_MHz": 75.7}}}, "structure": {"origin_choice": 2, "cell": {"a": 4.289, "b": 6.056, "c": 8.628}, "sites": [["Ho", "2a", 0.25, 0.25, 0.1337], ["Te", "2b", 0.25, 0.75, 0.1185], ["I", "2b", 0.25, 0.75, 0.6211]], "relaxed_in": "r²SCAN+rVV10", "starting_structure": "a calculated one, made by putting other elements into a structure from the Materials Project or the Crystallography Open Database and relaxing it with the learned potential PET-OMat"}, "ground_state": {"method": "r²SCAN+rVV10", "program": "our DFT code", "energy_above_hull_meV_per_atom": 4, "magnetic_order_without_4f_moments": "none"}, "notes_on_the_results": {"notes": ["In 10²¹ V/m², Vzz comes out as +3.92 (asymmetry 0.20) at Ho. That isn't given as a value, since the 4f electrons are frozen as a round shell, which leaves out their own gradient.", "By Löwdin's projections, I's p orbital along the axis of Vzz holds 1.84 electrons, and the two across it 1.73 each on average. These counts move charge from anions to cations, so they compare only between sites with like neighbours, and to about 0.03 electron. In our tests an imbalance of under 0.2 electron followed the gradient poorly.", "The remaining notes are on the crystal's structure and ground state.", "The crystal's relaxation moved far from the starting structure.", "The ground state's band edges weren't searched for again with spin–orbit coupling, so its gap with that may be too wide."]}, "run_times": {"this_property": ["Our DFT code, r²SCAN+rVV10 single point with electric field gradients (6 atoms, 180 k-points): 15 s on 4 vCPUs (Intel Xeon).", "Our DFT code, r²SCAN+rVV10 single point (6 atoms, 180 k-points): 20 s on 4 vCPUs (Intel Xeon).", "Together these used 2.3 vCPU-minutes."]}}